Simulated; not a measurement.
{"formula": "Fe2Ni8In", "space_group": "C2/m", "property": "plasma frequency and Fermi velocity", "method": {"name": "r²SCAN", "program": "The DFT code and BoltzTraP2 26.3.1", "known_error": "In our tests on 28 metals, its plasma frequencies missed the measured ones by 13% in the median and were mostly too high, most of all in the magnets Fe and FeSn, at 1.7 and 2.6 times the measured."}, "notes": ["BoltzTraP2 interpolated the bands from 9898 irreducible k-points. The sums over the Fermi surface are at 300 K, without spin–orbit coupling. The plasma frequency is Drude's, unscreened. All electrons are taken to have one mean free path λ, which isn't calculated. Correlations that make electrons heavier are left out.", "These are the figures of the magnetic order that is given, and can change much with that order.", "The remaining notes are on the crystal's structure and ground state.", "r²SCAN puts the magnetic metals Cr, Fe and Co too low in energy beside many of their compounds, so one that has been made can seem unstable, most of all where that element is among its competing phases.", "r²SCAN can give a metal moments that are too large, or that the real one lacks, and can choose the wrong order."], "structure": {"cell": {"a": 12.931, "b": 3.583, "c": 5.722, "beta": 106.09}, "sites": [["Fe", "4i", 0.2736, 0, 0.351], ["Ni", "4i", 0.095, 0, 0.469], ["Ni", "4i", 0.1852, 0, 0.9094], ["Ni", "4i", 0.354, 0, 0.7993], ["Ni", "4i", 0.4521, 0, 0.2879], ["In", "2a", 0, 0, 0]], "relaxed_in": "r²SCAN", "starting_structure": "a calculated one from the Alexandria database"}, "values": {"plasma_frequency_eV": 5.13, "rms_fermi_velocity_1e5_m_per_s": 4.22, "resistivity_times_mean_free_path_1e-16_ohm_m2": 11.3, "lowest_plasma_frequency_eV": 4.92, "highest_plasma_frequency_eV": 5.43, "resistivity_times_mean_free_path_along_best_axis_1e-16_ohm_m2": 9.62, "resistivity_times_mean_free_path_along_worst_axis_1e-16_ohm_m2": 12.6, "spin_polarisation_of_current_percent": 82}, "ground_state": {"method": "r²SCAN", "program": "dft", "energy_above_hull_meV_per_atom": 85, "magnetic_order": "ferromagnetic"}, "notes_on_the_results": {"notes": ["The plasma frequency is 5.43 eV along b, 5.01 at 29° from [101] and 4.92 at 14° from [10−1], with a root mean square of 5.13.", "The resistivity times λ is 9.62 × 10⁻¹⁶ Ω m² along b, 12.2 at 11° from [10−1] and 12.6 at 32° from the normal to the ab plane, with a harmonic mean of 11.3.", "The mean plasma frequency is 4.89 eV for the majority spin and 1.53 eV for the minority spin, which add in squares. In these sums the two spins have 0.16 and 0.49 states per eV and atom, with root-mean-square velocities of 8.06 and 1.45 × 10⁵ m/s. With one relaxation time, the current's spin polarisation is 82%, in favour of the majority spin."]}, "run_times": {"this_property": ["r²SCAN single point with band energies, 48 runs (11 atoms, 800 k-points, spin-polarised): from 32 s to 2.7 min (both of those: bands at 366 k-points) on 16 vCPUs, summing to 58 min.", "BoltzTraP2, band interpolation and Boltzmann transport, 3 runs (11 atoms): from 45 s (15 bands, 168 irreducible k-points) to 55 s (15 bands, 1,217 irreducible k-points) on 4 vCPUs (AMD EPYC), summing to 2.5 min.", "BoltzTraP2, band interpolation and Boltzmann transport, 2 runs (11 atoms, 16 bands): 1.9 min (3,724 irreducible k-points) and 4.8 min (9,898 irreducible k-points) on 32 vCPUs (AMD EPYC).", "Together these used 19 vCPU-hours."]}}